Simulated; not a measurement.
{"formula": "YTi2Fe9", "space_group": "R-3m", "property": "magnetic ground state among collinear orders", "method": {"name": "r²SCAN", "program": "dft", "known_error": "On metals of V to Ni other than oxides and halides in our tests, it told rightly whether a magnet has a net moment or is an antiferromagnet in 82 of 96, made strong magnets' net moments 14% too large on average, and gave moments to 13 of 22 that have no magnetic order. Its competing phases and elements may have used any of our builds. Put on one zero, their energies agreed within 0.13 meV per atom in nine of ten, but about one magnetic run in fifty ended in another state."}, "notes": ["The moments are spins alone, and a site's is that within a sphere whose radius is about 0.4 of its atom's shortest bond.", "A label such as Fe1 counts that element's sites, in the structure's order.", "Moments that are too large can reverse the polarisation's sign, as they do in iron.", "r²SCAN puts the magnetic metals Cr, Fe and Co too low in energy beside many of their compounds, so one that has been made can seem unstable, most of all where that element is among its competing phases.", "In our tests r²SCAN made most magnetic metals' net moments too large, a few by over half. A weak moment can be several times too large, and even a large one may not be real."], "caution": "Some of these results are doubtful; see the notes after them.", "structure": {"cell": {"a": 4.941, "c": 23.7}, "sites": [["Y", "3a", 0, 0, 0], ["Ti", "6c", 0, 0, 0.1448], ["Fe", "3b", 0, 0, 0.5], ["Fe", "6c", 0, 0, 0.3331], ["Fe", "18h", 0.1653, 0.8347, 0.2475]], "relaxed_in": "r²SCAN", "starting_structure": "a calculated one from the Alexandria database"}, "values": {"magnetic_order": "ferrimagnetic", "kind_of_order_is_decided_in_this_method": true, "net_moment_μB_per_formula_unit": 17.6, "magnetisation_T": 1.23, "site_moments_μB": {"Y": -0.33, "Ti": -1.29, "Fe1": 2.41, "Fe2": 2.67, "Fe3": 2.57}, "spin_polarisation_at_fermi_level_percent": -32, "list_of_orders": [{"order": "the ground state's order (spins opposed in none of the Fe1–Fe3 pairs at 2.40 Å, none of the Fe2–Fe3 pairs at 2.47 Å, none at 2.50 Å and all of the Fe3–Ti pairs at 2.81 Å)", "energy_meV_per_magnetic_atom": 0}, {"order": "spins opposed in half of the Fe1–Fe3 pairs at 2.40 Å, none of the Fe2–Fe3 pairs at 2.47 Å, none at 2.50 Å and none of the Fe3–Ti pairs at 2.81 Å (0.6 μB on Ti)", "energy_meV_per_magnetic_atom": 95}, {"order": "spins opposed in none of the Fe1–Fe3 pairs at 2.40 Å, none of the Fe2–Fe3 pairs at 2.47 Å, all at 2.50 Å and all of the Fe3–Ti pairs at 2.81 Å", "energy_meV_per_magnetic_atom": 108}, {"order": "spins opposed in all of the Fe1–Fe3 pairs at 2.40 Å, all of the Fe2–Fe3 pairs at 2.47 Å, all at 2.50 Å and all of the Fe3–Ti pairs at 2.81 Å (0.8 μB on Ti)", "energy_meV_per_magnetic_atom": 309}]}, "ground_state": {"method": "r²SCAN", "program": "dft", "energy_above_hull_meV_per_atom": 4}, "notes_on_the_results": {"notes": ["By their coarse meshes of k-points, the list's energies can be several meV off.", "The polarisation is averaged over about 0.1 eV, and is negative since it favours the minority spin.", "Spins are parallel out to 2.50 Å, and opposed in all of the Fe3–Ti pairs at 2.81 Å and in all at 2.84 Å.", "This is the lowest state found from 77 collinear starts. The list's distances and energies, per Ti or Fe atom, are from rougher runs with fewer k-points, on the structure relaxed from parallel spins. Some spins of a parallel start turned over by themselves, so there is no relaxed parallel state to compare with. The list leaves out further states, from +115 up."]}}